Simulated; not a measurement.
{"formula": "CuAgIn2", "space_group": "Amm2", "property": "Bader charges", "method": {"name": "r²SCAN, with Bader's analysis of the density", "program": "our DFT code", "known_error": "In our tests on over 100 crystals, our DFT code's and VASP's mean charges of an element differed by 0.01 e in the median, and by about 0.3 e at most, in perchlorates, where our DFT code's match a calculation with all the electrons."}, "notes": ["A Bader charge is not an oxidation state: in a salt it's usually smaller, and in an alloy it also counts how the atoms share the space.", "Our own script averages the atoms' charges, and gives any maximum of the density on a bond between two like atoms of a non-metal or metalloid to those atoms.", "Electrons between the atoms, as in an electride, count as an atom's unless the density has a maximum there."], "structure": {"cell": {"a": 4.335, "b": 3.45, "c": 10.32}, "sites": [["Cu", "2a", 0, 0, 0], ["Ag", "2b", 0.5, 0, 0.1531], ["In", "2a", 0, 0, 0.7368], ["In", "2b", 0.5, 0, 0.4281]], "relaxed_in": "r²SCAN", "starting_structure": "a calculated one from the Alexandria database"}, "values": {"mean_charges_e": {"Cu": -0.24, "Ag": -0.45, "In": 0.34}, "mean_basin_volumes_Å3": {"Cu": 16.0, "Ag": 19.7, "In": 20.7}}, "ground_state": {"method": "r²SCAN", "program": "our DFT code", "energy_above_hull_meV_per_atom": 101, "magnetic_order": "none"}, "notes_on_the_results": {"notes": ["The remaining notes are on the crystal's structure and ground state.", "The crystal's relaxation began in space group Pm with 4 atoms in the primitive cell, and ended within 0.03 Å of the higher symmetry of space group Amm2."]}, "run_times": {"this_property": ["Our DFT code, r²SCAN single point with Bader charges (4 atoms, 2,720 k-points): 26 s on 16 vCPUs (AMD EPYC)."]}}